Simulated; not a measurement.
{"formula": "Ba5Pt2In", "space_group": "Immm", "property": "electric field gradients and quadrupole couplings", "method": {"name": "r²SCAN", "program": "dft", "known_error": "These runs use's own PAW data, which differ from the ground state's."}, "notes": ["The gradients are for atoms at rest. Vzz is the tensor's principal value of largest size. A coupling is the size of eQVzz/h, for the isotope's tabulated quadrupole moment Q (Stone, IAEA, INDC(NDS)-0833, 2021). A site's number counts its element's sites in the structure's order.", "Spin–orbit coupling is left out, which can move the gradients at and beside Pt and In. In our tests it moved some heavy elements' by next to nothing, and Bi's in Bi₂Se₃ by over half.", "We haven't compared a gradient at Pt with measurement, so the known error doesn't cover it."], "caution": "Some of these results are doubtful; see the notes after them.", "structure": {"cell": {"a": 4.66, "b": 8.098, "c": 16.693}, "sites": [["Ba", "2a", 0, 0, 0], ["Ba", "8l", 0, 0.2353, 0.3488], ["Pt", "4i", 0, 0, 0.1896], ["In", "2d", 0.5, 0, 0.5]], "relaxed_in": "r²SCAN", "starting_structure": "a calculated one from the Alexandria database"}, "values": {"sites": {"Ba1": {"Vzz_1e21_V_per_m2": 9.38, "asymmetry": 0.1, "isotope": "137Ba", "quadrupole_coupling_size_MHz": 53.5, "highest_NQR_line_MHz": 26.8}, "Ba2": {"Vzz_1e21_V_per_m2": 4.36, "asymmetry": 0.59, "isotope": "137Ba", "quadrupole_coupling_size_MHz": 24.9, "highest_NQR_line_MHz": 13.1}, "Pt": {"Vzz_1e21_V_per_m2": -4.22, "asymmetry": 0.54, "Vzz_axis": "along a"}, "In": {"Vzz_1e21_V_per_m2": 9.47, "asymmetry": 0.87, "isotope": "115In", "quadrupole_coupling_size_MHz": 177, "highest_NQR_line_MHz": 27.6}}}, "ground_state": {"method": "r²SCAN", "program": "dft", "energy_above_hull_meV_per_atom": 80, "magnetic_order": "none"}, "notes_on_the_results": {"notes": ["By Löwdin's projections in the DFT code, Pt's d orbitals hold 9.22 electrons, and dxy + dx²−y² − (dxz + dyz)/2 − dz² is −0.01, with z along the axis of Vzz. These counts move charge from anions to cations, so they compare only between sites with like neighbours, and to about 0.03 electron. A positive imbalance makes Vzz more positive, but uneven p orbitals, which aren't counted, often outweigh it.", "The gradient at Pt is what is left of large parts that cancel.", "At Ba1, Ba2 and In, a coarser mesh of k-points may change the gradient by up to a quarter, or by 0.04 × 10²¹ V/m² where it is small.", "Where the asymmetry is near 1, Vzz's sign and axis say little.", "The remaining notes are on the crystal's structure and ground state.", "Another structure of this formula, one built by analogy with a form of Ba₅InSi₂, in space group I4/mcm, lies 62 meV per atom below the crystal."]}, "run_times": {"this_property": ["r²SCAN single point with electric field gradients (8 atoms, 1,296 k-points): 48 s on 4 vCPUs (AMD EPYC).", "r²SCAN single point with electric field gradients on a coarser k-mesh as a check (8 atoms, 648 k-points): 68 s on 4 vCPUs (Intel Xeon).", "r²SCAN single point (8 atoms, 288 k-points): 54 s on 4 vCPUs (Intel Xeon).", "Together these used 11 vCPU-minutes."]}}